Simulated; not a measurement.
{"formula": "Y4NpP5", "space_group": "Immm", "property": "magnetic ground state among collinear orders", "method": {"name": "r²SCAN", "program": "dft", "known_error": "On compounds of Ce, Yb and the actinides in our tests, it told rightly whether a magnet has a net moment or is an antiferromagnet in 29 of 41, and gave moments to 30 of 43 that have no magnetic order."}, "notes": ["The moments are spins alone, and a site's is that within a sphere whose radius is about 0.4 of its atom's shortest bond.", "A label such as P2 counts that element's sites, in the structure's order.", "The values with spin–orbit coupling rest on a further run, with no atom moved and the spins started along c. All the others leave it out. A small change in an actinide's spin doesn't show that the coupling matters little.", "A partly filled 5f shell has several states in r²SCAN, and a calculation can end in one that is up to 0.1 eV per atom above the lowest, with another gap and another ranking of the magnetic orders. In our tests, r²SCAN's volumes for metals with moments on uranium, plutonium or americium ran from 6% too small to 15% too large.", "The moments on neptunium are the spins alone, without the orbital moment, which opposes the spin and is usually as large or larger. The real moments on neptunium, and their order, may be quite different, and in many such metals they vanish.", "The fillings of the 5f orbitals in these states weren't compared, so some of the difference between them may not be a coupling of the spins.", "DFT can miss strong correlation in the 5f bands of neptunium, so the real states at the Fermi level may be quite different.", "r²SCAN can give a metal moments that are too large, or that the real one lacks, and can choose the wrong order."], "caution": "Some of these results are doubtful; see the notes after them.", "values": {"magnetic_order": "antiferromagnetic", "kind_of_order_is_decided_in_this_method": true, "net_moment_μB_per_formula_unit": 0.0, "site_moments_μB": {"Np": [3.47, -3.47], "P2": [0.05, -0.05]}, "with_spin_orbit": {"sizes_of_spin_moments_μB": {"Np": 3.28}}, "without_it_on_the_same_k_points": {"sizes_of_spin_moments_μB": {"Np": 3.48}}, "list_of_orders": [{"order": "the ground state's order (spins opposed in none of the Np–Np pairs at 4.02 Å, all at 5.69 Å and half at 10.66 Å)", "energy_meV_per_magnetic_atom": -106}, {"order": "spins opposed in all of the Np–Np pairs at 4.02 Å, all at 5.69 Å and half at 10.66 Å", "energy_meV_per_magnetic_atom": -42}, {"order": "spins opposed in none of the Np–Np pairs at 4.02 Å, none at 5.69 Å and all at 10.66 Å", "energy_meV_per_magnetic_atom": -5.2}, {"order": "parallel spins", "energy_meV_per_magnetic_atom": 0}]}, "structure": {"cell": {"a": 4.018, "b": 5.701, "c": 20.18}, "sites": [["Y", "4i", 0, 0, 0.2012], ["Y", "4i", 0, 0, 0.3988], ["Np", "2a", 0, 0, 0], ["P", "2d", 0.5, 0, 0.5], ["P", "4j", 0.5, 0, 0.1004], ["P", "4j", 0.5, 0, 0.2998]], "relaxed_in": "r²SCAN", "starting_structure": "a calculated one from the Alexandria database"}, "ground_state": {"method": "r²SCAN", "program": "dft", "energy_above_hull_meV_per_atom": 0}, "notes_on_the_results": {"notes": ["By their coarse meshes of k-points, the list's energies can be several meV off.", "Spins are parallel out to 4.02 Å, and opposed in all of the Np–Np pairs at 5.70 Å and in all at 6.97 Å. The spins form alternating (011) layers, 5.5 Å apart.", "This is the lowest state found from five collinear starts. The list's distances and energies, per Np, are from rougher runs with fewer k-points, on the structure relaxed from parallel spins. With the two compared states relaxed and with the full k-points, this state lies 113 meV per Np below parallel spins. The list leaves out further states, from +2.9 up.", "Spin–orbit coupling takes the ground state's density of states at the Fermi level from 0.11 to 0.13 per eV per atom."]}}